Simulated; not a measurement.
{"formula": "RaLa2Cr2TiO9", "space_group": "Cmmm", "property": "Bader charges", "method": {"name": "r²SCAN+U (U = 1 eV on Cr and 1.4 eV on Ti), with Bader's analysis of the density", "program": "our DFT code", "known_error": "In our tests on over 100 crystals, our DFT code's and VASP's mean charges of an element differed by 0.01 e in the median, and by about 0.3 e at most, in perchlorates, where our DFT code's match a calculation with all the electrons."}, "notes": ["A Bader charge is not an oxidation state: in a salt it's usually smaller, and in an alloy it also counts how the atoms share the space.", "Our own script averages the atoms' charges, and gives any maximum of the density on a bond between two like atoms of a non-metal or metalloid to those atoms.", "The values leave out spin–orbit coupling.", "The remaining notes are on the crystal's structure and ground state.", "Nearly all the compounds of Ra from which the hull is built are copies of like elements' compounds, so a missing competing phase is likelier than usual.", "In our tests on oxides, the gap in r²SCAN with a U missed measured ones by 0.5 eV on average, and was about as often too wide as too narrow.", "r²SCAN+U can choose the wrong magnetic order, or give one to a crystal that really has none."], "values": {"mean_charges_e": {"Ra": 1.6, "La": 2.17, "Cr": 1.87, "Ti": 2.35, "O": -1.34}, "mean_basin_volumes_Å3": {"Ra": 22.1, "La": 17.7, "Cr": 7.3, "Ti": 6.7, "O": 11.6}}, "structure": {"cell": {"a": 5.617, "b": 16.598, "c": 3.929}, "sites": [["Ra", "2a", 0, 0, 0], ["La", "4i", 0, 0.3287, 0], ["Cr", "4j", 0, 0.168, 0.5], ["Ti", "2c", 0.5, 0, 0.5], ["O", "2b", 0.5, 0, 0], ["O", "4f", 0.25, 0.25, 0.5], ["O", "4i", 0, 0.1755, 0], ["O", "8q", 0.2345, 0.4124, 0.5]], "relaxed_in": "r²SCAN+U (U = 1 eV on Cr and 1.4 eV on Ti)", "starting_structure": "a guess, made by putting other elements into another crystal's structure, with its cell estimated from like compounds, by learned potentials and a fit to DFT's volumes"}, "ground_state": {"method": "r²SCAN+U", "program": "our DFT code", "energy_above_hull_meV_per_atom": 26, "magnetic_order": "antiferromagnetic"}, "run_times": {"this_property": ["Our DFT code, r²SCAN+U single point with Bader charges (30 atoms, 120 k-points, spin-polarised): 26 s on 16 vCPUs (AMD EPYC)."]}}